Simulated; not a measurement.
{"formula": "Ca4Al6O12(SO4)", "space_group": "I-4", "property": "dielectric response", "method": {"name": "r²SCAN perturbation theory, at 0 K", "program": "dft", "known_error": "In our tests against measurements, in r²SCAN, electronic permittivities of main-group and closed-shell compounds were typically 4% too high (65 crystals), and static ones under 20 were 4% off (85, mostly measured at room temperature)."}, "notes": ["The indices and the reflectance, at normal incidence, hold well below the gap and above the vibrations, and the polarisability is by Clausius and Mossotti's relation. A single permittivity is a mean over directions, and the single index and the reflectance follow from the mean electronic permittivity. The principal indices are listed lowest first, and the birefringence is their spread.", "Tensors have x along a and y in the plane of a and b, and a Born tensor is that of the atom at its site's listed position, with a row for each direction of the field. An element's sites are numbered in the structure's order.", "The listed frequencies are harmonic, at Γ and transverse, with each degenerate set given once. Stability away from Γ wasn't calculated.", "The static permittivity is for a cell that keeps its shape, so it leaves out any part from a piezoelectric strain.", "The remaining notes are on the crystal's structure and ground state.", "The gap in r²SCAN is typically 20 to 30% too narrow, by our tests."], "structure": {"cell": {"a": 9.232, "c": 9.31}, "sites": [["Ca", "8g", 0.2032, 0.2689, 0.0317], ["Al", "2a", 0, 0, 0], ["Al", "2b", 0, 0, 0.5], ["Al", "8g", 0.0131, 0.2489, 0.7458], ["S", "2c", 0, 0.5, 0.25], ["O", "8g", 0.0156, 0.3697, 0.1585], ["O", "8g", 0.0283, 0.841, 0.9057], ["O", "8g", 0.0701, 0.1474, 0.5978], ["O", "8g", 0.1477, 0.663, 0.7008]], "relaxed_in": "r²SCAN", "starting_structure": "a calculated one from the Alexandria database"}, "values": {"static_permittivity": 7.29, "electronic_permittivity": 2.47, "ionic_permittivity": 4.81, "refractive_index": 1.57, "principal_refractive_indices": [1.572, 1.573, 1.573], "birefringence": 0.001, "reflectance_below_the_gap": 0.05, "electronic_polarisability_Å3_per_formula_unit": 31.2, "static_permittivity_tensor": [[6.93, 0, 0], [0, 6.93, 0], [0, 0, 7.99]], "electronic_permittivity_tensor": [[2.48, 0, 0], [0, 2.48, 0], [0, 0, 2.47]], "born_charges_e": [{"site": "Ca", "mean": 2.33, "tensor": [[2.38, 0.16, 0.17], [0.08, 2.29, -0.1], [0.11, -0.12, 2.33]]}, {"site": "Al1", "mean": 2.46, "tensor": [[2.56, -0.01, 0], [0.01, 2.56, 0], [0, 0, 2.27]]}, {"site": "Al2", "mean": 2.49, "tensor": [[2.55, -0.01, 0], [0.01, 2.55, 0], [0, 0, 2.35]]}, {"site": "Al3", "mean": 2.46, "tensor": [[2.53, -0.01, 0], [-0.02, 2.3, 0.03], [0.01, 0.04, 2.54]]}, {"site": "S", "mean": 3.65, "tensor": [[3.62, -0.21, 0], [0.21, 3.62, 0], [0, 0, 3.7]]}, {"site": "O1", "mean": -1.53, "tensor": [[-1.18, 0.3, 0.27], [0.26, -1.88, -0.76], [0.27, -0.74, -1.54]]}, {"site": "O2", "mean": -1.82, "tensor": [[-1.8, -0.01, -0.06], [-0.01, -1.81, -0.49], [-0.06, -0.48, -1.86]]}, {"site": "O3", "mean": -1.79, "tensor": [[-1.76, -0.18, 0.11], [-0.18, -1.82, -0.51], [0.1, -0.53, -1.79]]}, {"site": "O4", "mean": -1.79, "tensor": [[-1.88, 0.51, 0.09], [0.52, -1.73, 0.08], [0.13, 0.06, -1.76]]}], "infrared_active_frequencies_cm-1": [40, 68, 87, 95, 116, 138, 184, 191, 193, 211, 226, 237, 246, 279, 288, 303, 324, 394, 394, 401, 416, 422, 463, 472, 515, 524, 601, 624, 638, 638, 686, 690, 816, 849, 857, 886, 921, 950, 1118, 1123], "permittivity_that_each_adds": [0.17, 0.44, 0.91, 0.2, 0.04, 0.5, 0.0, 0.06, 0.01, 0.04, 0.06, 0.26, 0.54, 0.02, 0.01, 0.01, 0.0, 0.49, 0.27, 0.05, 0.01, 0.03, 0.0, 0.01, 0.0, 0.0, 0.01, 0.05, 0.06, 0.04, 0.02, 0.04, 0.02, 0.19, 0.09, 0.06, 0.02, 0.0, 0.03, 0.06], "other_optical_frequencies_cm-1": [76, 101, 182, 189, 211, 246, 283, 302, 398, 425, 451, 462, 505, 534, 882, 900, 950, 1005], "highest_polar_longitudinal_frequency_cm-1": 1151}, "measured": ["Measured on Ca4Al6O12(SO4) (sodalite-like): refractive index 1.566 (at 589 nm).", "Measured on Ca4Al6O12(SO4) (cubic, distorted sodalite type, I4132): refractive index 1.569 (at 589 nm).", "Measured on Ca4Al6SO16 (cubic): refractive index 1.568."], "ground_state": {"method": "r²SCAN", "program": "dft", "energy_above_hull_meV_per_atom": 18, "magnetic_order": "none"}, "notes_on_the_results": {"notes": ["Of the 4.81 that the ions add to the mean permittivity, 0.91 comes from the vibration at 87 cm⁻¹ (kinetic energy 60% O and 28% Ca), 0.54 from that at 246 cm⁻¹ (45% Ca, 43% O and 11% Al) and 0.50 from that at 138 cm⁻¹ (65% O, 21% Ca and 12% Al). The lowest vibration that adds 0.1 or more is at 40 cm⁻¹ (71% O and 20% Ca), and adds 0.17. The polar vibrations' mean frequency, weighted by what each adds and taken over inverse squares, is 110 cm⁻¹.", "The lowest optical vibration's kinetic energy is 71% O and 20% Ca, and the highest one's 56% O and 44% S.", "The remaining notes are on the crystal's structure and ground state.", "Another structure of this formula, one from the Materials Project in space group Aem2, lies 8 meV per atom below the crystal."]}, "run_times": {"this_property": ["r²SCAN DFPT Γ-point phonons, permittivity and Born charges with their ground state (27 atoms, 3×3×3 k-mesh, further k-points of its own for the field's response): 2.0 min on 16 vCPUs (Intel Xeon)."]}}